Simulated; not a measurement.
{"formula": "CsVH2Br8", "space_group": "P-1", "property": "electric field gradients and quadrupole couplings", "method": {"name": "r²SCAN+rVV10", "program": "dft", "known_error": "In our tests on 74 crystals, 83 quadrupole couplings of various elements lay typically 10% from the measured ones, and within 25% four times in five, though small ones can be far off."}, "notes": ["The gradients are for atoms at rest. Vzz is the tensor's principal value of largest size. A coupling is the size of eQVzz/h, for the isotope's tabulated quadrupole moment Q (Stone, IAEA, INDC(NDS)-0833, 2021). A site's number counts its element's sites in the structure's order.", "Our tests had no ²H."], "caution": "The crystal's structure or ground state is in some doubt; see the notes after the results.", "structure": {"cell": {"a": 6.55, "b": 6.414, "c": 9.118, "alpha": 88.81, "beta": 118.41, "gamma": 81.31}, "sites": [["Cs", "1a", 0, 0, 0], ["V", "1b", 0, 0, 0.5], ["H", "2i", 0.5329, 0.6289, 0.7103], ["Br", "2i", 0.0042, 0.3066, 0.3453], ["Br", "2i", 0.2993, 0.1072, 0.7559], ["Br", "2i", 0.312, 0.7905, 0.4546], ["Br", "2i", 0.6672, 0.5553, 0.8896]], "relaxed_in": "r²SCAN+rVV10", "starting_structure": "a calculated one from the Alexandria database"}, "values": {"sites": {"Cs": {"Vzz_1e21_V_per_m2": -2.59, "asymmetry": 0.38, "isotope": "133Cs", "quadrupole_coupling_size_MHz": 0.214, "highest_NQR_line_MHz": 0.045}, "V": {"Vzz_1e21_V_per_m2": 1.99, "asymmetry": 0.75, "isotope": "51V", "quadrupole_coupling_size_MHz": 2.5, "highest_NQR_line_MHz": 0.503}, "H": {"Vzz_1e21_V_per_m2": 1.49, "asymmetry": 0.01, "isotope": "2H", "quadrupole_coupling_size_MHz": 0.103, "highest_NQR_line_MHz": 0.078}, "Br1": {"Vzz_1e21_V_per_m2": 22.3, "asymmetry": 0.33, "Vzz_axis": "towards a neighbouring V", "isotope": "79Br", "quadrupole_coupling_size_MHz": 166, "highest_NQR_line_MHz": 84.6}, "Br2": {"Vzz_1e21_V_per_m2": 24.4, "asymmetry": 0.31, "Vzz_axis": "towards a neighbouring V", "isotope": "79Br", "quadrupole_coupling_size_MHz": 182, "highest_NQR_line_MHz": 92.6}, "Br3": {"Vzz_1e21_V_per_m2": 25.7, "asymmetry": 0.39, "Vzz_axis": "at 79° to the line to its nearest atom, an H", "isotope": "79Br", "quadrupole_coupling_size_MHz": 192, "highest_NQR_line_MHz": 98.4}, "Br4": {"Vzz_1e21_V_per_m2": 57.6, "asymmetry": 0.08, "Vzz_axis": "towards a neighbouring H", "isotope": "79Br", "quadrupole_coupling_size_MHz": 430, "highest_NQR_line_MHz": 215}}}, "ground_state": {"method": "r²SCAN+rVV10", "program": "dft", "energy_above_hull_meV_per_atom": 38, "magnetic_order": "none"}, "notes_on_the_results": {"notes": ["By Löwdin's projections, Br2's p orbital along the axis of Vzz holds 1.62 electrons, and the two across it 1.82 each on average; Br3's p orbital along the axis of Vzz holds 1.63 electrons, and the two across it 1.82 each on average; Br4's p orbital along the axis of Vzz holds 1.35 electrons, and the two across it 1.93 each on average. These counts move charge from anions to cations, so they compare only between sites with like neighbours, and to about 0.03 electron. In our tests such counts followed large changes of a gradient, but not always those of about 10%.", "The remaining notes are on the crystal's structure and ground state.", "The crystal's relaxation moved far from the starting structure.", "The crystal's strongest bonds, judged by their lengths, formed layers before its relaxation, and now form a three-dimensional network.", "At its size, the gap in r²SCAN+rVV10 is typically 20 to 40% too narrow, by our tests, and can be under half the real one."]}, "run_times": {"this_property": ["r²SCAN+rVV10 single point with electric field gradients (12 atoms, 120 k-points): 10 s on 16 vCPUs (Intel Xeon).", "r²SCAN+rVV10 single point (12 atoms, 120 k-points): 23 s on 16 vCPUs (Intel Xeon).", "Together these used 8.8 vCPU-minutes."]}}